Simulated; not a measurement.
{"material": "NbPt₂ on α-Ga₂O₃(0001)", "family": "contacts to zinc oxide and gallium oxide", "design": {"semiconductor": "alpha-Ga2O3", "face": "(0001)", "contact": "NbPt2"}, "name": "NbPt₂ on α-Ga₂O₃(0001)", "semiconductor": "alpha-Ga2O3", "semiconductor_face": "(0001)", "contact": "NbPt2", "contact_structure": "relaxed from COD 1523673", "contact_space_group": "Immm", "spin": "none, so any magnetic order is left out", "terminating_element": null, "segregated_element": null, "method": "Periodic cells of alternating semiconductor and contact, each with two interfaces and its own orientation of the contact, which takes the strain. The learned potential PET-MAD chose each cell's endings and arrangement. Our DFT code then relaxed all but the semiconductor's middle in r²SCAN (PAW, 480 eV). A barrier joins r²SCAN's Fermi level to the bulk's HSE06 band edges through the electrostatic potential in that middle, with spin–orbit coupling in the valence edge. It and the interface energy are means of the cell's two interfaces. The interface energy is against the bulk semiconductor and the strained contact, whose strain energy is the learned potential's, at the chemical potentials given, which are in the middle of any range that is left free, and against the pure element for any added atoms. That with no reservoir has each cell at the potentials that favour it least, of those that the two crystals allow. A relaxation has settled once its forces are under 0.12 eV/Å and the next step promises under 0.03 eV, or once they are under 0.35 eV/Å and two steps have gained under 0.03 eV.", "check_against_measurements": {"summary": "This method failed its comparison with measurements on such contacts. Against published electron barriers of 28 contacts on ZnO and β-Ga₂O₃, it was 0.57 eV off (root mean square), and 0.28 eV too low on average. The difference between two contacts was 0.75 eV off, which is worse than the 0.25 eV of predicting none, as it makes barriers vary with the metal far more than measured ones do. Compounds and interface energies are unchecked. That comparison came before the search was made to favour stoichiometric faces, and a rerun of most of its cases was still worse than predicting none. The calculated gaps of ZnO and β-Ga₂O₃ are only 2.50 and 4.19 eV, against a measured 3.35 (as quoted in Allen's thesis, University of Canterbury, 2008) and 4.88 (as quoted by Mock et al., Physical Review B 96, 245205, 2017), so hole barriers are probably too low. So these values are this method's, and aren't known to be a real contact's.", "properties": {}}, "notes": ["every interface is clean and at 0 K; the search lets the outer 3 to 4 Å of each crystal mix, which for a reactive metal can take up most or all of the contact, as that may be only 11 Å thick", "the search is short and can miss the lowest arrangement, and the barriers have no image lowering or band bending", "the k-mesh is shifted to leave out the zone's centre, so states at a band's very edge aren't sampled; a negative barrier means that the Fermi level lies in the band, and its size is rough", "VASP supplied the band edges' small steps from the k-mesh to the true extrema, and the spin–orbit shift", "in choosing the cells, any more or less O than a stoichiometric face has was priced at whichever end of the semiconductor's range of chemical potentials favours it least"], "electron_barrier_eV": 0.98, "hole_barrier_eV": 3.64, "hse06_band_gap_eV": 4.62, "interface_energy_J_per_m2": 1.65, "interface_energy_with_no_reservoir_J_per_m2": 1.8, "values_are": "means over the cells", "cells_without_a_result": 0, "barrier_standard_error_eV": 0.19, "barrier_standard_error_is": "from these cells' scatter", "chemical_potentials_against_the_elements_eV": {"Ga": -2.59, "O": -1.72, "Nb": -1.16, "Pt": -0.58}, "cells": [{"contact_face": "(110)", "contact_strains_percent": [2.5, 1.4], "area_angstrom2": 43.0, "formula": "Ga44Nb12O66Pt24", "electron_barrier_eV": 1.17, "hole_barrier_eV": 3.45, "interface_energy_J_per_m2": 1.5, "k_mesh": [6, 4, 1], "largest_force_eV_per_angstrom": 0.089, "relaxation_settled": true, "thickest_mixed_layer_angstrom": 0.0, "contact_atoms": 36, "contact_atoms_over_3.6_angstrom_from_the_semiconductors": 24, "structure_from_the_learned_potential": {"lattice_angstrom": [[4.984, 0.0, 0.0], [0.0, 8.633, 0.0], [-1.43, -0.501, 39.331]], "species": ["Nb", "Nb", "Pt", "Pt", "Pt", "Pt", "Pt", "Pt", "Pt", "Pt", "Nb", "Nb", "Ga", "Ga", "O", "O", "O", "O", "O", "O", "Ga", "Ga", "Ga", "Ga", "O", "O", "O", "O", "O", "O", "Ga", "Ga", "Ga", "Ga", "O", "O", "O", "O", "O", "O", "Ga", "Ga", "Ga", "Ga", "O", "O", "O", "O", "O", "O", "Ga", "Ga", "Ga", "Ga", "O", "O", "O", "O", "O", "O", "Ga", "Ga", "Ga", "Ga", "O", "O", "O", "O", "O", "O", "Ga", "Ga", "Ga", "Ga", "O", "O", "O", "O", "O", "O", "Ga", "Ga", "Ga", "Ga", "O", "O", "O", "O", "O", "O", "Ga", "Ga", "Ga", "Ga", "O", "O", "O", "O", "O", "O", "Ga", "Ga", "Ga", "Ga", "O", "O", "O", "O", "O", "O", "Ga", "Ga", "Ga", "Ga", "O", "O", "O", "O", "O", "O", "Ga", "Ga", "Nb", "Nb", "Pt", "Pt", "Pt", "Pt", "Pt", "Pt", "Pt", "Pt", "Nb", "Nb", "Nb", "Nb", "Pt", "Pt", "Pt", "Pt", "Nb", "Nb", "Pt", "Pt", "Pt", "Pt"], "cartesian_positions_angstrom": [[2.509, 4.577, -16.23], [0.017, 0.26, -16.23], [0.034, 3.18, -16.211], [2.526, 7.497, -16.211], [2.532, 1.641, -16.207], [0.04, 5.957, -16.207], [3.096, 3.18, -14.005], [0.604, 7.496, -14.005], [3.094, 5.971, -14.0], [0.602, 1.654, -14.0], [0.497, 4.576, -13.773], [2.989, 0.26, -13.773], [2.687, 4.478, -11.89], [0.195, 0.162, -11.89], [0.737, 4.618, -11.787], [3.229, 0.301, -11.787], [3.318, 6.051, -11.16], [0.826, 1.734, -11.16], [3.447, 3.027, -11.062], [0.955, 7.344, -11.063], [0.008, 5.869, -10.364], [2.499, 1.552, -10.364], [2.451, 7.176, -9.815], [4.943, 2.86, -9.815], [4.0, 1.41, -9.023], [1.509, 5.726, -9.023], [1.78, 0.162, -9.006], [4.272, 4.479, -9.006], [4.186, 7.131, -8.968], [1.694, 2.815, -8.968], [0.016, 0.005, -8.132], [2.508, 4.322, -8.132], [4.989, 5.748, -7.537], [2.497, 1.431, -7.536], [3.267, 3.003, -6.767], [0.776, 7.32, -6.767], [0.754, 1.311, -6.756], [3.247, 5.629, -6.756], [0.989, 4.324, -6.724], [3.481, 0.007, -6.724], [0.005, 2.882, -5.899], [2.498, 7.198, -5.898], [4.982, 0.003, -5.294], [2.489, 4.32, -5.295], [1.737, 8.508, -4.502], [4.228, 1.575, -4.499], [1.517, 2.872, -4.504], [4.229, 4.192, -4.503], [1.735, 5.892, -4.499], [4.01, 7.188, -4.504], [2.492, 1.439, -3.657], [0.0, 5.755, -3.657], [0.0, 2.878, -3.064], [2.492, 7.194, -3.064], [0.757, 4.445, -2.24], [3.249, 2.75, -2.24], [0.979, 1.439, -2.24], [3.249, 0.128, -2.24], [0.757, 7.066, -2.24], [3.471, 5.755, -2.24], [2.492, 4.316, -1.417], [0.0, 0.0, -1.417], [2.492, 1.439, -0.823], [0.0, 5.755, -0.823], [4.228, 1.311, 0.0], [1.736, 3.006, 0.0], [4.005, 4.316, 0.0], [1.736, 5.627, 0.0], [4.228, 7.322, 0.0], [1.513, 8.633, 0.0], [0.0, 2.878, 0.823], [2.492, 7.194, 0.823], [2.492, 4.316, 1.417], [4.984, 8.633, 1.417], [3.249, 5.884, 2.24], [0.757, 4.188, 2.24], [3.471, 2.878, 2.24], [0.757, 1.567, 2.24], [3.249, 8.505, 2.24], [0.979, 7.194, 2.24], [0.0, 5.755, 3.064], [2.492, 1.439, 3.064], [0.0, 2.878, 3.657], [2.492, 7.194, 3.657], [1.736, 2.741, 4.499], [4.228, 4.441, 4.503], [1.517, 5.762, 4.504], [4.228, 7.058, 4.498], [1.737, 0.125, 4.504], [4.009, 1.445, 4.504], [2.489, 4.313, 5.294], [4.981, 8.629, 5.294], [0.005, 5.753, 5.898], [2.498, 1.436, 5.898], [3.48, 8.626, 6.723], [0.988, 4.31, 6.723], [0.757, 7.323, 6.755], [3.249, 3.006, 6.755], [3.268, 5.628, 6.768], [0.776, 1.312, 6.767], [2.498, 7.201, 7.535], [4.991, 2.885, 7.535], [0.015, 8.627, 8.13], [2.507, 4.311, 8.131], [4.185, 1.5, 8.968], [1.691, 5.817, 8.968], [4.272, 4.154, 9.005], [1.78, 8.47, 9.005], [1.507, 2.904, 9.022], [3.999, 7.221, 9.021], [4.941, 5.771, 9.815], [2.449, 1.454, 9.815], [0.005, 2.761, 10.36], [2.498, 7.078, 10.36], [0.953, 1.289, 11.064], [3.445, 5.606, 11.065], [3.315, 2.58, 11.157], [0.823, 6.897, 11.156], [0.739, 4.017, 11.784], [3.231, 8.334, 11.784], [2.683, 4.153, 11.886], [0.19, 8.469, 11.886], [0.486, 4.058, 13.768], [2.978, 8.375, 13.768], [3.093, 2.675, 14.004], [0.6, 6.991, 14.004], [3.103, 5.452, 14.007], [0.61, 1.135, 14.007], [0.112, 2.681, 16.234], [2.604, 6.997, 16.234], [0.108, 5.452, 16.236], [2.6, 1.136, 16.236], [2.559, 4.06, 16.224], [0.067, 8.376, 16.224], [-0.369, 4.066, 18.568], [2.123, 8.383, 18.568], [-0.472, 1.163, 18.533], [2.021, 5.479, 18.533], [-0.47, 6.973, 18.537], [2.022, 2.656, 18.537], [2.774, 4.067, 20.83], [0.282, 8.384, 20.83], [2.779, 1.163, 20.834], [0.287, 5.48, 20.834], [2.779, 6.967, 20.837], [0.287, 2.65, 20.837]]}, "structure_relaxed_in_r2scan": {"lattice_angstrom": [[4.984, 0.0, 0.0], [0.0, 8.633, 0.0], [-1.308, -0.509, 39.253]], "species": ["Nb", "Nb", "Pt", "Pt", "Pt", "Pt", "Pt", "Pt", "Pt", "Pt", "Nb", "Nb", "Ga", "Ga", "O", "O", "O", "O", "O", "O", "Ga", "Ga", "Ga", "Ga", "O", "O", "O", "O", "O", "O", "Ga", "Ga", "Ga", "Ga", "O", "O", "O", "O", "O", "O", "Ga", "Ga", "Ga", "Ga", "O", "O", "O", "O", "O", "O", "Ga", "Ga", "Ga", "Ga", "O", "O", "O", "O", "O", "O", "Ga", "Ga", "Ga", "Ga", "O", "O", "O", "O", "O", "O", "Ga", "Ga", "Ga", "Ga", "O", "O", "O", "O", "O", "O", "Ga", "Ga", "Ga", "Ga", "O", "O", "O", "O", "O", "O", "Ga", "Ga", "Ga", "Ga", "O", "O", "O", "O", "O", "O", "Ga", "Ga", "Ga", "Ga", "O", "O", "O", "O", "O", "O", "Ga", "Ga", "Ga", "Ga", "O", "O", "O", "O", "O", "O", "Ga", "Ga", "Nb", "Nb", "Pt", "Pt", "Pt", "Pt", "Pt", "Pt", "Pt", "Pt", "Nb", "Nb", "Nb", "Nb", "Pt", "Pt", "Pt", "Pt", "Nb", "Nb", "Pt", "Pt", "Pt", "Pt"], "cartesian_positions_angstrom": [[2.457, 4.584, -16.233], [-0.035, 0.268, -16.233], [-0.016, 3.195, -16.215], [2.476, 7.512, -16.215], [2.477, 1.632, -16.213], [-0.015, 5.948, -16.213], [3.059, 3.163, -14.026], [0.567, 7.48, -14.026], [3.061, 5.98, -14.016], [0.569, 1.664, -14.016], [0.472, 4.573, -13.786], [2.964, 0.257, -13.786], [2.692, 4.475, -11.914], [0.2, 0.159, -11.914], [0.753, 4.626, -11.774], [3.245, 0.31, -11.774], [3.305, 6.023, -11.1], [0.813, 1.706, -11.099], [3.433, 3.052, -11.004], [0.94, 7.369, -11.003], [0.015, 5.868, -10.368], [2.508, 1.551, -10.368], [2.449, 7.173, -9.804], [4.941, 2.857, -9.805], [3.996, 1.417, -8.983], [1.503, 5.733, -8.983], [1.787, 0.158, -8.964], [4.282, 4.475, -8.963], [4.178, 7.121, -8.928], [1.686, 2.805, -8.927], [0.02, 0.003, -8.14], [2.513, 4.32, -8.14], [4.992, 5.749, -7.542], [2.5, 1.431, -7.542], [3.263, 3.004, -6.737], [0.77, 7.321, -6.736], [0.76, 1.307, -6.729], [3.252, 5.624, -6.729], [0.988, 4.33, -6.692], [3.481, 0.013, -6.691], [0.007, 2.881, -5.9], [2.499, 7.198, -5.899], [4.983, 0.005, -5.303], [2.491, 4.321, -5.303], [1.734, 8.506, -4.48], [4.231, 1.574, -4.476], [1.517, 2.877, -4.481], [4.226, 4.189, -4.481], [1.739, 5.89, -4.476], [4.009, 7.194, -4.481], [2.492, 1.439, -3.657], [0.0, 5.755, -3.657], [0.0, 2.878, -3.064], [2.492, 7.194, -3.064], [0.757, 4.445, -2.24], [3.249, 2.75, -2.24], [0.979, 1.439, -2.24], [3.249, 0.128, -2.24], [0.757, 7.066, -2.24], [3.471, 5.755, -2.24], [2.492, 4.316, -1.417], [0.0, 0.0, -1.417], [2.492, 1.439, -0.823], [0.0, 5.755, -0.823], [4.228, 1.311, 0.0], [1.736, 3.006, 0.0], [4.005, 4.316, 0.0], [1.736, 5.627, 0.0], [4.228, 7.322, 0.0], [1.513, 8.633, 0.0], [0.0, 2.878, 0.823], [2.492, 7.194, 0.823], [2.492, 4.316, 1.417], [4.984, 8.633, 1.417], [3.249, 5.884, 2.24], [0.757, 4.188, 2.24], [3.471, 2.878, 2.24], [0.757, 1.567, 2.24], [3.249, 8.505, 2.24], [0.979, 7.194, 2.24], [0.0, 5.755, 3.064], [2.492, 1.439, 3.064], [0.0, 2.878, 3.657], [2.492, 7.194, 3.657], [1.739, 2.743, 4.476], [4.225, 4.444, 4.48], [1.516, 5.756, 4.482], [4.231, 7.059, 4.476], [1.733, 0.127, 4.48], [4.008, 1.44, 4.482], [2.489, 4.312, 5.303], [4.982, 8.629, 5.303], [0.006, 5.751, 5.9], [2.498, 1.434, 5.9], [3.479, 8.62, 6.693], [0.987, 4.304, 6.693], [0.759, 7.325, 6.727], [3.251, 3.009, 6.727], [3.261, 5.628, 6.736], [0.768, 1.312, 6.736], [2.498, 7.2, 7.542], [4.99, 2.884, 7.542], [0.02, 8.628, 8.14], [2.512, 4.312, 8.14], [4.178, 1.51, 8.928], [1.686, 5.827, 8.928], [4.28, 4.16, 8.963], [1.788, 8.476, 8.963], [1.501, 2.899, 8.982], [3.994, 7.215, 8.982], [4.94, 5.777, 9.806], [2.448, 1.46, 9.806], [0.013, 2.767, 10.367], [2.505, 7.084, 10.367], [0.938, 1.266, 11.004], [3.43, 5.583, 11.004], [3.303, 2.609, 11.101], [0.811, 6.926, 11.101], [0.75, 4.01, 11.766], [3.242, 8.326, 11.766], [2.692, 4.159, 11.91], [0.2, 8.475, 11.91], [0.488, 4.068, 13.786], [2.98, 8.384, 13.786], [3.08, 2.676, 14.024], [0.588, 6.993, 14.024], [3.08, 5.466, 14.029], [0.588, 1.15, 14.029], [0.097, 2.707, 16.216], [2.59, 7.024, 16.216], [0.094, 5.438, 16.219], [2.586, 1.121, 16.219], [2.527, 4.063, 16.258], [0.035, 8.38, 16.258], [-0.441, 4.069, 18.549], [2.051, 8.386, 18.549], [-0.54, 1.185, 18.508], [1.952, 5.502, 18.508], [-0.542, 6.958, 18.508], [1.951, 2.642, 18.508], [2.803, 4.066, 20.74], [0.311, 8.382, 20.74], [2.813, 1.158, 20.801], [0.321, 5.474, 20.801], [2.818, 6.971, 20.799], [0.326, 2.654, 20.799]]}}, {"contact_face": "(013)", "contact_strains_percent": [2.5, 2.1], "area_angstrom2": 64.5, "formula": "Ga60Nb20O90Pt36", "electron_barrier_eV": 0.79, "hole_barrier_eV": 3.84, "interface_energy_J_per_m2": 1.8, "rough_electron_barriers_at_the_semiconductors_upper_and_lower_faces_from_the_field_in_its_middle_eV": [0.74, 0.84], "k_mesh": [4, 4, 1], "largest_force_eV_per_angstrom": 0.06, "relaxation_settled": true, "thickest_mixed_layer_angstrom": 0.4, "contact_atoms": 56, "contact_atoms_over_3.6_angstrom_from_the_semiconductors": 36, "structure_from_the_learned_potential": {"lattice_angstrom": [[0.0, 8.633, 0.0], [-7.476, -4.317, 0.0], [2.972, 5.631, 37.582]], "species": ["Pt", "Pt", "Pt", "Nb", "Pt", "Nb", "Nb", "Pt", "Pt", "Nb", "Nb", "Pt", "Pt", "Pt", "Pt", "Pt", "Pt", "Nb", "Ga", "Nb", "Ga", "Ga", "O", "O", "O", "O", "O", "O", "O", "O", "O", "Ga", "Ga", "Ga", "Ga", "Ga", "Ga", "O", "O", "O", "O", "O", "O", "O", "O", "O", "Ga", "Ga", "Ga", "Ga", "Ga", "Ga", "O", "O", "O", "O", "O", "O", "O", "O", "O", "Ga", "Ga", "Ga", "Ga", "Ga", "Ga", "O", "O", "O", "O", "O", "O", "O", "O", "O", "Ga", "Ga", "Ga", "Ga", "Ga", "Ga", "O", "O", "O", "O", "O", "O", "O", "O", "O", "Ga", "Ga", "Ga", "Ga", "Ga", "Ga", "O", "O", "O", "O", "O", "O", "O", "O", "O", "Ga", "Ga", "Ga", "Ga", "Ga", "Ga", "O", "O", "O", "O", "O", "O", "O", "O", "O", "Ga", "Ga", "Ga", "Ga", "Ga", "Ga", "O", "O", "O", "O", "O", "O", "O", "O", "O", "Ga", "Ga", "Ga", "Ga", "Ga", "Ga", "O", "O", "O", "O", "O", "O", "O", "O", "O", "Ga", "Ga", "Ga", "Ga", "Ga", "Ga", "O", "O", "O", "O", "O", "O", "O", "O", "O", "Ga", "Ga", "Ga", "Nb", "Nb", "Nb", "Pt", "Pt", "Pt", "Pt", "Pt", "Pt", "Nb", "Pt", "Pt", "Nb", "Pt", "Pt", "Nb", "Nb", "Pt", "Pt", "Pt", "Pt", "Pt", "Nb", "Nb", "Nb", "Pt", "Pt", "Pt", "Pt", "Pt", "Pt", "Nb", "Nb", "Nb", "Pt", "Pt", "Pt"], "cartesian_positions_angstrom": [[-6.56, -0.013, -14.345], [-6.54, 2.865, -14.331], [-1.578, 5.787, -14.286], [-4.024, 4.323, -14.266], [-6.532, -2.897, -14.273], [-4.064, -1.428, -14.239], [-4.054, 1.433, -14.244], [-1.558, 2.845, -14.238], [-1.566, 0.007, -14.196], [-0.807, 4.298, -12.18], [-0.705, 7.218, -12.067], [-5.884, -1.388, -12.025], [-3.122, 5.791, -11.988], [-5.813, 1.408, -11.995], [-3.241, 2.84, -11.976], [-5.773, 4.209, -11.993], [-3.248, -0.008, -11.947], [-0.792, 1.344, -11.746], [-4.908, -2.83, -10.223], [-4.926, 2.732, -9.841], [-7.306, -1.219, -9.821], [-2.454, -1.347, -9.75], [-0.646, 1.344, -9.633], [-0.652, 7.176, -9.177], [-0.796, 4.456, -9.03], [-5.826, 1.345, -8.967], [-3.237, 2.807, -8.96], [-5.625, 4.356, -8.954], [-3.438, 5.801, -8.881], [-5.698, -1.608, -8.882], [-3.26, 0.115, -8.877], [-0.003, 0.057, -8.244], [-2.432, 4.335, -8.1], [-4.934, -0.076, -8.013], [-0.002, 5.777, -7.756], [-2.578, 1.413, -7.593], [-4.933, 5.741, -7.406], [-1.71, 2.94, -6.836], [-1.484, 0.028, -6.839], [-6.713, 2.998, -6.83], [-6.735, -3.006, -6.817], [-6.508, 0.007, -6.776], [-1.695, 5.641, -6.778], [-4.235, 1.311, -6.689], [-3.973, 4.286, -6.695], [-4.206, -1.33, -6.64], [-0.012, 2.901, -5.924], [-2.43, -1.438, -5.898], [-5.027, 2.86, -5.89], [-4.979, -0.001, -5.242], [-7.475, -4.303, -5.356], [-2.508, 4.313, -5.265], [-3.221, -0.128, -4.499], [-0.762, 1.573, -4.534], [-3.474, 2.868, -4.492], [-5.745, 4.201, -4.533], [-3.24, 5.886, -4.489], [-5.974, -1.449, -4.507], [-0.761, 4.189, -4.521], [-5.752, 1.57, -4.49], [-0.962, 7.202, -4.534], [-2.492, 1.439, -3.657], [-4.984, -2.878, -3.657], [0.0, 5.755, -3.657], [0.0, 2.878, -3.064], [-2.492, -1.439, -3.064], [-4.984, 2.878, -3.064], [-6.72, 0.128, -2.24], [-1.736, 2.75, -2.24], [-6.498, -2.878, -2.24], [-1.736, 0.128, -2.24], [-4.228, -1.567, -2.24], [-1.513, 5.755, -2.24], [-4.228, 4.445, -2.24], [-6.72, 2.75, -2.24], [-4.005, 1.439, -2.24], [-4.984, 0.0, -1.417], [-7.476, -4.316, -1.417], [-2.492, 4.316, -1.417], [-2.492, 1.439, -0.823], [-4.984, 5.755, -0.823], [-7.476, 1.439, -0.823], [-0.757, 1.311, 0.0], [-5.741, -1.311, 0.0], [-0.979, 4.316, 0.0], [-3.249, 5.627, 0.0], [-0.757, 7.322, 0.0], [-3.471, 0.0, 0.0], [-5.741, 1.311, 0.0], [-3.249, 3.006, 0.0], [-5.963, 4.316, 0.0], [0.0, 2.878, 0.823], [-2.492, -1.439, 0.823], [-4.984, 2.878, 0.823], [-4.984, 0.0, 1.417], [-7.476, -4.316, 1.417], [-2.492, 4.316, 1.417], [-4.228, 1.567, 2.24], [-6.72, -0.128, 2.24], [-4.005, -1.439, 2.24], [-6.72, -2.75, 2.24], [-1.736, -0.128, 2.24], [-6.498, 2.878, 2.24], [-1.736, 5.884, 2.24], [-4.228, 4.188, 2.24], [-1.513, 2.878, 2.24], [-2.492, 1.439, 3.064], [-4.984, -2.878, 3.064], [0.0, 5.755, 3.064], [0.0, 2.878, 3.657], [-2.492, -1.439, 3.657], [-4.984, 2.878, 3.657], [-5.75, -1.57, 4.506], [-3.241, 0.126, 4.503], [-5.959, 1.433, 4.516], [-0.759, 7.059, 4.507], [-5.748, 4.441, 4.505], [-0.978, 1.448, 4.505], [-3.248, 2.751, 4.506], [-0.751, 4.438, 4.514], [-3.472, 5.767, 4.497], [-4.973, -0.012, 5.305], [-7.487, -4.317, 5.292], [-2.497, 4.329, 5.291], [-2.492, 1.453, 5.885], [-5.003, -2.882, 5.895], [0.019, 5.739, 5.901], [-3.999, 4.328, 6.715], [-4.233, 1.3, 6.739], [-1.505, 0.018, 6.735], [-1.715, 5.621, 6.738], [-4.268, -1.317, 6.745], [-6.705, 3.0, 6.752], [-6.713, -3.0, 6.787], [-1.726, 2.996, 6.791], [-6.511, -0.026, 6.804], [-2.503, -1.433, 7.469], [-4.962, 2.884, 7.494], [-7.482, -1.456, 7.63], [-7.445, 4.306, 8.133], [-2.444, 4.336, 8.131], [-5.055, -0.021, 8.165], [-3.272, -0.142, 8.886], [-3.499, 2.897, 8.901], [-3.253, 5.877, 8.912], [-0.972, 7.211, 8.953], [-0.718, 1.557, 9.046], [-5.766, 4.224, 9.052], [-5.791, 1.52, 9.053], [-0.718, 4.178, 9.093], [-5.979, -1.477, 9.21], [-2.519, 1.444, 9.54], [-4.874, 5.717, 9.905], [-0.066, 5.809, 9.901], [-2.522, -1.456, 10.261], [-5.008, 2.886, 10.342], [-7.47, -1.483, 10.56], [-4.004, 1.367, 11.047], [-1.732, 0.11, 11.072], [-1.836, 2.832, 11.158], [-4.169, -1.58, 11.17], [-1.57, 5.815, 11.147], [-4.252, 4.386, 11.192], [-6.639, 2.629, 11.269], [-6.766, -0.198, 11.862], [-6.877, -2.892, 11.928], [-4.894, -0.109, 11.994], [-0.149, 8.278, 12.056], [-2.571, 4.523, 12.044], [-2.494, 1.415, 12.466], [-6.683, -2.914, 14.016], [-6.813, -0.148, 14.039], [-4.28, 4.156, 14.146], [-1.716, 5.669, 14.163], [-4.206, -1.597, 14.171], [-4.358, 1.229, 14.206], [-1.584, -0.191, 14.236], [-1.695, 2.893, 14.28], [-6.695, 2.688, 14.385], [-5.942, -1.565, 16.36], [-5.947, 4.22, 16.414], [-3.453, 5.602, 16.435], [-0.981, 1.342, 16.478], [-5.93, 1.265, 16.481], [-3.438, -0.168, 16.472], [-3.501, 2.753, 16.492], [-0.952, 4.239, 16.554], [-0.952, 7.042, 16.55], [-2.656, 1.311, 18.724], [-2.665, 4.184, 18.742], [-2.655, -1.578, 18.737], [-0.172, 5.624, 18.811], [-0.182, -0.105, 18.752], [-0.163, 2.747, 18.737], [-5.176, -3.0, 18.736], [-5.165, -0.141, 18.767], [-5.187, 2.752, 18.759], [-6.832, -3.011, 21.013], [-6.841, -0.118, 21.019], [-6.839, 2.748, 21.03], [-4.364, 1.316, 21.034], [-4.363, 4.17, 21.006], [-4.352, -1.572, 20.988], [-1.873, 5.624, 21.061], [-1.867, -0.126, 21.051], [-1.877, 2.75, 21.066]]}, "structure_relaxed_in_r2scan": {"lattice_angstrom": [[0.0, 8.633, 0.0], [-7.476, -4.317, 0.0], [3.005, 5.682, 37.525]], "species": ["Pt", "Pt", "Pt", "Nb", "Pt", "Nb", "Nb", "Pt", "Pt", "Nb", "Nb", "Pt", "Pt", "Pt", "Pt", "Pt", "Pt", "Nb", "Ga", "Nb", "Ga", "Ga", "O", "O", "O", "O", "O", "O", "O", "O", "O", "Ga", "Ga", "Ga", "Ga", "Ga", "Ga", "O", "O", "O", "O", "O", "O", "O", "O", "O", "Ga", "Ga", "Ga", "Ga", "Ga", "Ga", "O", "O", "O", "O", "O", "O", "O", "O", "O", "Ga", "Ga", "Ga", "Ga", "Ga", "Ga", "O", "O", "O", "O", "O", "O", "O", "O", "O", "Ga", "Ga", "Ga", "Ga", "Ga", "Ga", "O", "O", "O", "O", "O", "O", "O", "O", "O", "Ga", "Ga", "Ga", "Ga", "Ga", "Ga", "O", "O", "O", "O", "O", "O", "O", "O", "O", "Ga", "Ga", "Ga", "Ga", "Ga", "Ga", "O", "O", "O", "O", "O", "O", "O", "O", "O", "Ga", "Ga", "Ga", "Ga", "Ga", "Ga", "O", "O", "O", "O", "O", "O", "O", "O", "O", "Ga", "Ga", "Ga", "Ga", "Ga", "Ga", "O", "O", "O", "O", "O", "O", "O", "O", "O", "Ga", "Ga", "Ga", "Ga", "Ga", "Ga", "O", "O", "O", "O", "O", "O", "O", "O", "O", "Ga", "Ga", "Ga", "Nb", "Nb", "Nb", "Pt", "Pt", "Pt", "Pt", "Pt", "Pt", "Nb", "Pt", "Pt", "Nb", "Pt", "Pt", "Nb", "Nb", "Pt", "Pt", "Pt", "Pt", "Pt", "Nb", "Nb", "Nb", "Pt", "Pt", "Pt", "Pt", "Pt", "Pt", "Nb", "Nb", "Nb", "Pt", "Pt", "Pt"], "cartesian_positions_angstrom": [[-6.594, -0.025, -14.3], [-6.538, 2.881, -14.313], [-1.582, 5.789, -14.265], [-4.038, 4.318, -14.266], [-6.55, -2.89, -14.235], [-4.088, -1.431, -14.244], [-4.07, 1.429, -14.267], [-1.593, 2.815, -14.211], [-1.574, 0.006, -14.22], [-0.878, 4.307, -12.169], [-0.706, 7.245, -12.096], [-5.964, -1.353, -11.965], [-3.139, 5.825, -11.998], [-5.804, 1.416, -12.004], [-3.288, 2.847, -11.965], [-5.804, 4.21, -11.963], [-3.268, 0.01, -11.964], [-0.891, 1.334, -11.739], [-4.883, -2.823, -10.231], [-4.93, 2.735, -9.843], [-7.3, -1.237, -9.793], [-2.461, -1.333, -9.76], [-0.69, 1.356, -9.57], [-0.69, 7.17, -9.076], [-0.783, 4.432, -8.979], [-5.822, 1.361, -8.907], [-3.274, 2.806, -8.872], [-5.636, 4.364, -8.923], [-3.44, 5.798, -8.835], [-5.686, -1.613, -8.846], [-3.259, 0.097, -8.814], [-0.005, 0.072, -8.237], [-2.435, 4.334, -8.095], [-4.94, -0.073, -7.997], [-0.003, 5.786, -7.751], [-2.585, 1.42, -7.586], [-4.932, 5.739, -7.421], [-1.721, 2.943, -6.783], [-1.488, 0.045, -6.78], [-6.72, 2.998, -6.771], [-6.734, -3.004, -6.782], [-6.507, 0.012, -6.732], [-1.696, 5.631, -6.733], [-4.228, 1.303, -6.636], [-3.987, 4.3, -6.646], [-4.217, -1.335, -6.6], [-0.012, 2.899, -5.92], [-2.434, -1.434, -5.904], [-5.025, 2.864, -5.888], [-4.98, -0.0, -5.242], [-7.477, -4.308, -5.355], [-2.506, 4.316, -5.272], [-3.23, -0.13, -4.463], [-0.754, 1.569, -4.499], [-3.471, 2.874, -4.46], [-5.754, 4.197, -4.496], [-3.235, 5.883, -4.457], [-5.974, -1.444, -4.476], [-0.766, 4.186, -4.488], [-5.746, 1.569, -4.458], [-0.969, 7.202, -4.502], [-2.492, 1.439, -3.657], [-4.984, -2.878, -3.657], [0.0, 5.755, -3.657], [0.0, 2.878, -3.064], [-2.492, -1.439, -3.064], [-4.984, 2.878, -3.064], [-6.72, 0.128, -2.24], [-1.736, 2.75, -2.24], [-6.498, -2.878, -2.24], [-1.736, 0.128, -2.24], [-4.228, -1.567, -2.24], [-1.513, 5.755, -2.24], [-4.228, 4.445, -2.24], [-6.72, 2.75, -2.24], [-4.005, 1.439, -2.24], [-4.984, 0.0, -1.417], [-7.476, -4.316, -1.417], [-2.492, 4.316, -1.417], [-2.492, 1.439, -0.823], [-4.984, 5.755, -0.823], [-7.476, 1.439, -0.823], [-0.757, 1.311, 0.0], [-5.741, -1.311, 0.0], [-0.979, 4.316, 0.0], [-3.249, 5.627, 0.0], [-0.757, 7.322, 0.0], [-3.471, 0.0, 0.0], [-5.741, 1.311, 0.0], [-3.249, 3.006, 0.0], [-5.963, 4.316, 0.0], [0.0, 2.878, 0.823], [-2.492, -1.439, 0.823], [-4.984, 2.878, 0.823], [-4.984, 0.0, 1.417], [-7.476, -4.316, 1.417], [-2.492, 4.316, 1.417], [-4.228, 1.567, 2.24], [-6.72, -0.128, 2.24], [-4.005, -1.439, 2.24], [-6.72, -2.75, 2.24], [-1.736, -0.128, 2.24], [-6.498, 2.878, 2.24], [-1.736, 5.884, 2.24], [-4.228, 4.188, 2.24], [-1.513, 2.878, 2.24], [-2.492, 1.439, 3.064], [-4.984, -2.878, 3.064], [0.0, 5.755, 3.064], [0.0, 2.878, 3.657], [-2.492, -1.439, 3.657], [-4.984, 2.878, 3.657], [-5.747, -1.568, 4.48], [-3.247, 0.126, 4.478], [-5.963, 1.428, 4.491], [-0.755, 7.061, 4.479], [-5.752, 4.442, 4.477], [-0.981, 1.444, 4.48], [-3.243, 2.753, 4.478], [-0.752, 4.44, 4.488], [-3.472, 5.759, 4.471], [-4.975, -0.011, 5.315], [-7.488, -4.318, 5.297], [-2.495, 4.326, 5.3], [-2.496, 1.454, 5.89], [-5.005, -2.885, 5.893], [0.02, 5.734, 5.904], [-4.006, 4.318, 6.677], [-4.243, 1.307, 6.701], [-1.51, 0.007, 6.694], [-1.72, 5.618, 6.703], [-4.263, -1.32, 6.713], [-6.707, 2.998, 6.718], [-6.724, -3.004, 6.744], [-1.718, 2.998, 6.754], [-6.505, -0.032, 6.774], [-2.504, -1.438, 7.468], [-4.968, 2.885, 7.502], [-7.478, -1.463, 7.639], [-7.458, 4.298, 8.131], [-2.444, 4.323, 8.135], [-5.049, -0.025, 8.174], [-3.262, -0.129, 8.848], [-3.493, 2.88, 8.861], [-3.258, 5.876, 8.854], [-0.982, 7.192, 8.914], [-0.727, 1.541, 9.004], [-5.759, 4.212, 8.985], [-5.798, 1.517, 9.018], [-0.723, 4.176, 9.05], [-5.993, -1.49, 9.14], [-2.516, 1.448, 9.587], [-4.874, 5.712, 9.861], [-0.076, 5.793, 9.902], [-2.524, -1.457, 10.245], [-5.011, 2.864, 10.335], [-7.462, -1.482, 10.582], [-4.001, 1.371, 11.04], [-1.741, 0.099, 11.052], [-1.838, 2.802, 11.114], [-4.192, -1.564, 11.072], [-1.602, 5.778, 11.091], [-4.256, 4.387, 11.112], [-6.672, 2.659, 11.2], [-6.743, -0.168, 11.81], [-6.892, -2.891, 11.897], [-4.865, -0.143, 12.03], [-0.157, 8.28, 12.05], [-2.623, 4.541, 12.065], [-2.472, 1.419, 12.478], [-6.684, -2.852, 14.025], [-6.815, -0.15, 14.066], [-4.256, 4.166, 14.167], [-1.744, 5.678, 14.188], [-4.203, -1.561, 14.205], [-4.341, 1.26, 14.202], [-1.544, -0.264, 14.181], [-1.682, 2.942, 14.232], [-6.629, 2.687, 14.443], [-5.985, -1.536, 16.375], [-5.96, 4.298, 16.404], [-3.453, 5.632, 16.442], [-1.033, 1.368, 16.404], [-5.9, 1.262, 16.479], [-3.427, -0.168, 16.499], [-3.5, 2.812, 16.494], [-0.959, 4.245, 16.532], [-0.918, 7.048, 16.533], [-2.651, 1.341, 18.69], [-2.674, 4.214, 18.721], [-2.63, -1.539, 18.722], [-0.151, 5.647, 18.784], [-0.168, -0.066, 18.715], [-0.178, 2.77, 18.713], [-5.158, -2.955, 18.73], [-5.141, -0.139, 18.756], [-5.17, 2.786, 18.73], [-6.829, -2.965, 20.994], [-6.839, -0.085, 20.982], [-6.845, 2.786, 20.982], [-4.352, 1.356, 21.016], [-4.363, 4.208, 20.992], [-4.325, -1.537, 20.99], [-1.87, 5.645, 21.032], [-1.846, -0.08, 21.009], [-1.882, 2.786, 21.027]]}}], "notes_on_the_results": {"notes": ["the search could add or remove atoms at the chemical potentials given, as if from a reservoir, and the interface energy includes what that gained; had the two crystals been their only source, with pure elements left over, the same cells would give 1.80 J/m², or less if those elements reacted in turn"]}, "run_times": ["structure search with the learned potential PET-MAD, 2 runs (146 to 206 atoms): 610 to 1,026 s each on 16 vCPUs (AMD EPYC).", "r²SCAN relaxation in our DFT code, 2 runs (146 to 206 atoms): 363 to 1,064 s each on 16 vCPUs (AMD EPYC, Intel Xeon).", "r²SCAN single point in our DFT code (146 atoms): 537 s on 16 vCPUs (AMD EPYC).", "r²SCAN single point in our DFT code (206 atoms): 348 s on 16 vCPUs (AMD EPYC)."]}